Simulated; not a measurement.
{"formula": "BaSrH4", "space_group": "P4/mmm", "property": "spin–orbit splittings at the band edges", "method": {"name": "r²SCAN with spin–orbit coupling", "program": "dft", "known_error": "In our tests on 11 semiconductors with no atom heavier than tellurium, r²SCAN's split-off energies were typically 5% under the measured ones (in Carrier and Wei, arXiv:cond-mat/0403409), while its gaps are usually too narrow, and its spin splittings have had only one test against measurement (Sakano et al., arXiv:1205.3005)."}, "notes": ["The bands, and so the gap, were made self-consistent with spin–orbit coupling, with no atom moved.", "The crystal has an inversion, which with time reversal keeps every level twofold, so no band's spins are split.", "The remaining notes are on the crystal's structure and ground state.", "The gap in r²SCAN is typically 20 to 30% too narrow, by our tests."], "structure": {"cell": {"a": 4.296, "c": 6.144}, "sites": [["Ba", "1a", 0, 0, 0], ["Sr", "1d", 0.5, 0.5, 0.5], ["H", "4i", 0, 0.5, 0.2639]], "relaxed_in": "r²SCAN", "starting_structure": "a calculated one from the Alexandria database"}, "values": {"r²SCAN_gap_without_the_coupling_eV": 1.12, "r²SCAN_gap_with_the_coupling_eV": 1.12, "valence_top_at": "Γ", "conduction_bottom_at": "M", "valence_spin_splitting_meV": 0, "valence_spin_splitting_coefficient_α_eV_Å": 0, "conduction_spin_splitting_meV": 0, "conduction_spin_splitting_coefficient_α_eV_Å": 0}, "ground_state": {"method": "r²SCAN", "program": "dft", "energy_above_hull_meV_per_atom": 47, "magnetic_order": "none"}, "notes_on_the_results": {"notes": ["Without the coupling, neither edge is a threefold level that lies clear of the other bands, so no split-off energy is given."]}, "run_times": {"this_property": ["r²SCAN+SOC single point with band energies (6 atoms, 96 k-points, with a search for the band edges over many further k-points): 4 s on 16 vCPUs (Intel Xeon)."]}}